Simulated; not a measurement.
{"material": "amorphous Sr₀.₉Mg₀.₁O₁ on GaN", "family": "amorphous insulators on GaN and silicon carbide", "design": {"channel": "GaN", "host": "Sr", "guest": "Mg", "share": 0.1, "nitrogen": 0}, "what": "one cell of amorphous Sr₀.₉Mg₀.₁O₁", "formula": "Mg5Sr46O51", "method": "Quenched from the melt with the learned potential PET-MAD, which also gave the vibrations, and relaxed with its cell in r²SCAN (our DFT code). The gap with vibrations is from one snapshot, so its difference from the gap at rest is noisy. A gap is at Γ. It passes over one filled level for every 20 anions, and up to as many empty ones that are spread over fewer than ten atoms. Our DFT code is version 0.2.0, and VASP is version 6.6.1, in our patched build r10. PET-MAD gives forces in two ways, as the gradient of its energy and by a quicker direct prediction, which needn't agree with it. This cell was quenched with the gradient, and the glasses in the method's own check against measurements with the direct forces. The optical permittivity is from r²SCAN in VASP.", "check_against_measurements": {"summary": "Barriers for holes were compared with 18 photoemission values from three groups, mostly of simple oxides on GaN. A change of insulator within one group's values was 0.63 eV off, against 1.03 eV for predicting no change, but among the metal oxides alone it was hardly better than predicting no change. Barriers for electrons failed the same check (1.6 eV off, no better than no change), and oxynitrides, the interface's own dipole and the other properties are unchecked.", "properties": {"barrier for holes": {"bar": "missed, with an error in a change of 0.63 eV, where 0.5 was allowed and predicting no change gives 1.03", "least_change_taken_as_resolved": "0.65 eV"}}, "failed": {"barrier for electrons": "an error in a change of 1.63 eV, against a bar of 0.50 and 1.60 for predicting no change"}}, "known_limit": "Against 12 measured cases on GaN and SiC, ten of this method's conduction edges were within about 0.8 eV, as often high as low. MgO's was about 3 eV too low, and that of an oxide of Al and Ti 1.5 eV too high. So a change in the barrier for electrons between insulators was no better than predicting none.", "caveats": ["By our own rule, a cell is partly crystallised if its cations' strongest Bragg peak is over half a perfect crystal's. Glassy ones have 0.15 to 0.4 of it, and some lie between.", "The hybrid's gaps of these glasses can miss those of real films by about 2 eV either way. Silica's is 9.9 eV against a measured 8.9 (Afanas'ev and Stesmans, 2000), and MgO's barriers on GaN are 2.3 eV for holes and 0.1 for electrons, against a measured 1.2 and 2.8 (Supardan and colleagues, 2019)."], "quench_ps": 13.8, "partly_crystallised": false, "density_g_cm3": 4.12, "optical_permittivity_zz": 3.236, "gap_ev": {"r2scan": 2.497, "hse06": 3.443, "dielectric_dependent_pbe0": 4.657, "dielectric_dependent_pbe0_with_vibrations": 4.521}, "cations": {"Mg": {"anions_around": 4.0, "median_bond_angstrom": 1.968}, "Sr": {"anions_around": 5.13, "median_bond_angstrom": 2.515}}, "largest_force_left_ev_angstrom": 0.021, "structure_from_learned_potential": {"lattice_angstrom": [[12.63, 0.0, 0.0], [0.0, 12.63, 0.0], [0.0, 0.0, 12.63]], "sites_fractional": [["Sr", 0.736, 0.9633, 0.0862], ["O", 0.7991, 0.521, 0.8803], ["Sr", 0.088, 0.6475, 0.0235], ["O", 0.0332, 0.4801, 0.9262], ["Sr", 0.6284, 0.1083, 0.7122], ["Sr", 0.9734, 0.6112, 0.4391], ["O", 0.8941, 0.411, 0.1234], ["Sr", 0.7278, 0.8446, 0.6113], ["O", 0.5338, 0.2447, 0.8036], ["O", 0.7123, 0.2658, 0.6292], ["Sr", 0.5535, 0.1817, 0.9894], ["O", 0.1077, 0.4721, 0.4018], ["Sr", 0.219, 0.5169, 0.5709], ["Sr", 0.4027, 0.5414, 0.114], ["O", 0.3659, 0.1885, 0.2641], ["Sr", 0.248, 0.3604, 0.3335], ["Sr", 0.6961, 0.629, 0.4303], ["Sr", 0.3406, 0.2306, 0.8394], ["O", 0.003, 0.171, 0.6819], ["Sr", 0.2008, 0.9533, 0.4356], ["Sr", 0.1825, 0.0611, 0.02], ["Sr", 0.7983, 0.2412, 0.0879], ["Sr", 0.3208, 0.2907, 0.0956], ["Mg", 0.2176, 0.1427, 0.2777], ["O", 0.5704, 0.4814, 0.4838], ["O", 0.8697, 0.0152, 0.2079], ["O", 0.3333, 0.6086, 0.6987], ["O", 0.2584, 0.6369, 0.9367], ["O", 0.3829, 0.3975, 0.9574], ["O", 0.1782, 0.892, 0.6163], ["Sr", 0.1915, 0.6046, 0.2813], ["O", 0.1129, 0.2495, 0.2343], ["O", 0.2419, 0.9031, 0.8521], ["Sr", 0.1156, 0.0266, 0.7384], ["O", 0.4988, 0.0353, 0.6038], ["Sr", 0.3511, 0.96, 0.6927], ["O", 0.8325, 0.4986, 0.3736], ["O", 0.7472, 0.9909, 0.4616], ["O", 0.4331, 0.4084, 0.2587], ["O", 0.5763, 0.5073, 0.7363], ["Sr", 0.0451, 0.8716, 0.2014], ["Sr", 0.7115, 0.3479, 0.4488], ["Sr", 0.4002, 0.1568, 0.4679], ["Mg", 0.1051, 0.8666, 0.919], ["O", 0.1503, 0.8267, 0.0569], ["O", 0.1709, 0.2529, 0.9551], ["O", 0.0185, 0.9958, 0.9069], ["Sr", 0.4915, 0.6183, 0.6], ["O", 0.8651, 0.2953, 0.9125], ["Sr", 0.5595, 0.9486, 0.4484], ["Sr", 0.7052, 0.3732, 0.7969], ["O", 0.2709, 0.1279, 0.6953], ["O", 0.6224, 0.2347, 0.1615], ["Sr", 0.0783, 0.3615, 0.0855], ["Sr", 0.9374, 0.6086, 0.7652], ["O", 0.3547, 0.3518, 0.5015], ["O", 0.0633, 0.6496, 0.6109], ["Sr", 0.8614, 0.8598, 0.8648], ["Sr", 0.3331, 0.7877, 0.0055], ["Mg", 0.5087, 0.2714, 0.2651], ["O", 0.0157, 0.9095, 0.3962], ["O", 0.8001, 0.9972, 0.7162], ["Sr", 0.8466, 0.1303, 0.5668], ["Mg", 0.4392, 0.4597, 0.4071], ["O", 0.7981, 0.7365, 0.7454], ["O", 0.3437, 0.586, 0.4204], ["Sr", 0.6791, 0.6592, 0.8766], ["O", 0.7229, 0.1019, 0.9623], ["Sr", 0.8416, 0.5904, 0.1943], ["Sr", 0.0402, 0.304, 0.8157], ["O", 0.8596, 0.2216, 0.3848], ["Sr", 0.4091, 0.007, 0.2029], ["O", 0.1943, 0.1425, 0.4285], ["O", 0.7435, 0.7956, 0.0027], ["O", 0.0276, 0.749, 0.8578], ["Sr", 0.9964, 0.8271, 0.5733], ["Sr", 0.592, 0.7607, 0.1325], ["O", 0.177, 0.0137, 0.2126], ["O", 0.2159, 0.4736, 0.1522], ["Sr", 0.5154, 0.3528, 0.6288], ["O", 0.5145, 0.6576, 0.9875], ["Sr", 0.8216, 0.863, 0.3436], ["O", 0.8424, 0.7446, 0.4909], ["O", 0.3809, 0.9412, 0.3822], ["O", 0.5687, 0.7664, 0.507], ["O", 0.5699, 0.2195, 0.3987], ["O", 0.5945, 0.9544, 0.2197], ["Sr", 0.1683, 0.2438, 0.5871], ["Sr", 0.4367, 0.552, 0.8547], ["Sr", 0.2173, 0.4652, 0.8772], ["Sr", 0.7042, 0.1119, 0.3087], ["O", 0.3908, 0.7265, 0.1854], ["Mg", 0.8888, 0.4388, 0.9662], ["Sr", 0.1975, 0.7314, 0.7427], ["O", 0.7119, 0.706, 0.2631], ["O", 0.176, 0.3858, 0.712], ["Sr", 0.9952, 0.0969, 0.3212], ["Sr", 0.4217, 0.7501, 0.3659], ["Sr", 0.9609, 0.3695, 0.3188], ["O", 0.0141, 0.6728, 0.2311], ["Sr", 0.8744, 0.1137, 0.8481], ["O", 0.3729, 0.117, 0.0178]]}, "structure_after_r2scan": {"lattice_angstrom": [[12.619, 0.112, -0.238], [0.112, 12.704, 0.37], [-0.238, 0.37, 12.506]], "sites_fractional": [["Sr", 0.7124, 0.9848, 0.072], ["O", 0.7956, 0.5205, 0.8762], ["Sr", 0.0995, 0.6329, 0.0257], ["O", 0.0345, 0.4826, 0.9165], ["Sr", 0.626, 0.1082, 0.7359], ["Sr", 0.9783, 0.6073, 0.4394], ["O", 0.8947, 0.4158, 0.1254], ["Sr", 0.7307, 0.8474, 0.6104], ["O", 0.516, 0.2502, 0.7905], ["O", 0.7131, 0.2666, 0.6371], ["Sr", 0.5356, 0.2204, 0.9843], ["O", 0.1122, 0.4674, 0.4057], ["Sr", 0.227, 0.5097, 0.5724], ["Sr", 0.4021, 0.5378, 0.11], ["O", 0.3611, 0.1898, 0.2681], ["Sr", 0.247, 0.3583, 0.3296], ["Sr", 0.702, 0.6266, 0.4373], ["Sr", 0.3264, 0.2345, 0.8219], ["O", 0.9996, 0.1745, 0.6852], ["Sr", 0.2025, 0.9443, 0.4313], ["Sr", 0.188, 0.0603, 0.0135], ["Sr", 0.7937, 0.2418, 0.0914], ["Sr", 0.314, 0.2859, 0.0936], ["Mg", 0.2137, 0.1403, 0.282], ["O", 0.5715, 0.4855, 0.4794], ["O", 0.8459, 0.0604, 0.1843], ["O", 0.3358, 0.6027, 0.6988], ["O", 0.2665, 0.6291, 0.9348], ["O", 0.3952, 0.3896, 0.9632], ["O", 0.1765, 0.8879, 0.6168], ["Sr", 0.1963, 0.6046, 0.2794], ["O", 0.1056, 0.2506, 0.2438], ["O", 0.2444, 0.901, 0.8574], ["Sr", 0.1087, 0.0185, 0.735], ["O", 0.5019, 0.0266, 0.6161], ["Sr", 0.3486, 0.9569, 0.6987], ["O", 0.8356, 0.4963, 0.3789], ["O", 0.7515, 0.9865, 0.4609], ["O", 0.4279, 0.4101, 0.2615], ["O", 0.5798, 0.5079, 0.735], ["Sr", 0.0487, 0.8672, 0.1934], ["Sr", 0.7093, 0.3472, 0.4481], ["Sr", 0.3987, 0.1596, 0.4801], ["Mg", 0.1118, 0.859, 0.9251], ["O", 0.16, 0.8072, 0.0658], ["O", 0.1703, 0.2547, 0.955], ["O", 0.0237, 0.9899, 0.9141], ["Sr", 0.4901, 0.6189, 0.5947], ["O", 0.8826, 0.2956, 0.922], ["Sr", 0.5562, 0.9537, 0.4552], ["Sr", 0.7095, 0.3721, 0.7984], ["O", 0.2614, 0.12, 0.6939], ["O", 0.6126, 0.2382, 0.164], ["Sr", 0.071, 0.3523, 0.083], ["Sr", 0.9381, 0.6129, 0.7667], ["O", 0.3564, 0.3525, 0.5007], ["O", 0.0679, 0.6441, 0.6138], ["Sr", 0.8665, 0.8605, 0.8687], ["Sr", 0.341, 0.7796, 0.0012], ["Mg", 0.5036, 0.2729, 0.2699], ["O", 0.0118, 0.907, 0.3822], ["O", 0.8016, 0.0005, 0.7265], ["Sr", 0.8386, 0.1292, 0.5725], ["Mg", 0.4369, 0.4641, 0.4055], ["O", 0.8002, 0.7412, 0.7524], ["O", 0.3445, 0.5918, 0.4222], ["Sr", 0.6811, 0.6644, 0.8772], ["O", 0.7045, 0.1325, 0.9411], ["Sr", 0.8438, 0.5913, 0.1962], ["Sr", 0.0402, 0.3103, 0.8092], ["O", 0.8566, 0.2207, 0.3877], ["Sr", 0.4138, 0.0167, 0.2019], ["O", 0.1998, 0.1318, 0.4355], ["O", 0.7381, 0.8122, 0.0026], ["O", 0.0337, 0.7487, 0.8578], ["Sr", 0.9982, 0.8235, 0.5648], ["Sr", 0.594, 0.7613, 0.1299], ["O", 0.1711, 0.0186, 0.2086], ["O", 0.2074, 0.4746, 0.1439], ["Sr", 0.5189, 0.3552, 0.6266], ["O", 0.5175, 0.6606, 0.9811], ["Sr", 0.8104, 0.8609, 0.3382], ["O", 0.845, 0.7419, 0.4916], ["O", 0.3816, 0.9331, 0.3793], ["O", 0.5771, 0.767, 0.506], ["O", 0.5694, 0.2157, 0.4058], ["O", 0.5976, 0.9511, 0.2225], ["Sr", 0.1582, 0.2411, 0.5802], ["Sr", 0.4448, 0.5455, 0.8545], ["Sr", 0.2215, 0.4618, 0.8786], ["Sr", 0.702, 0.1153, 0.3106], ["O", 0.4018, 0.7147, 0.1812], ["Mg", 0.8919, 0.4412, 0.9655], ["Sr", 0.1995, 0.7244, 0.7439], ["O", 0.7164, 0.704, 0.2643], ["O", 0.1961, 0.3684, 0.717], ["Sr", 0.9853, 0.0955, 0.3116], ["Sr", 0.4327, 0.7505, 0.3586], ["Sr", 0.961, 0.3677, 0.3234], ["O", 0.0148, 0.6729, 0.2388], ["Sr", 0.8787, 0.1183, 0.8555], ["O", 0.3753, 0.1199, 0.0213]]}, "run_times": ["r²SCAN and HSE06 on the channel's crystal in our DFT code (4 atoms): 11 s on 16 vCPUs (Intel Xeon).", "melt and quench of the insulator on the channel with PET-MAD, 10 runs (285 atoms): 1,253 to 2,667 s each on 16 vCPUs (AMD EPYC).", "r²SCAN relaxation of the stack in our DFT code, 10 runs (375 atoms): 675 to 1,711 s each on 16 vCPUs (Intel Xeon).", "melt, quench and vibrations of the glass with PET-MAD, on its energy's gradient, 6 runs (102 atoms): 2,313 to 3,398 s each on 4 vCPUs (AMD EPYC).", "r²SCAN relaxation of the glass in our DFT code, 6 runs (102 atoms): 207 to 859 s each on 16 vCPUs (Intel Xeon).", "levels of the glass in our DFT code, once with HSE06 and twice with dielectric-dependent PBE0, 6 runs (102 atoms): 410 to 645 s each on 16 vCPUs (Intel Xeon)."]}